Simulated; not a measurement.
{"formula": "BaAg2SnF8", "space_group": "P2/m", "property": "electronic permittivity and Born charges", "method": {"name": "HSE06 perturbation theory, with the ions held, on the structure from r²SCAN", "program": "dft", "known_error": "In our tests of HSE06 on 19 crystals without moments, the electronic permittivity was typically 2% from the measured one, and at worst 35% too low."}, "notes": ["The indices and the reflectance, at normal incidence, hold well below the gap and above the vibrations, and the polarisability is by Clausius and Mossotti's relation. A single permittivity is a mean over directions, and the single index and the reflectance follow from the mean electronic permittivity. The principal indices are listed lowest first, and the birefringence is their spread.", "Tensors have x along a and y in the plane of a and b, and a Born tensor is that of the atom at its site's listed position, with a row for each direction of the field. An element's sites are numbered in the structure's order.", "The structure's stability wasn't tested in HSE06.", "The values leave out spin–orbit coupling.", "The remaining notes are on the crystal's structure and ground state.", "r²SCAN puts Cu's and Ag's filled d levels too high, so such a compound's gap is typically 1 to 2 eV too narrow, and can close."], "structure": {"cell": {"a": 4.48, "b": 7.812, "c": 5.542, "beta": 97.31}, "sites": [["Ag", "2i", 0, 0.2487, 0], ["Ba", "1g", 0.5, 0, 0.5], ["Sn", "1h", 0.5, 0.5, 0.5], ["F", "2m", 0.0308, 0, 0.7558], ["F", "2n", 0.1166, 0.5, 0.2816], ["F", "4o", 0.3897, 0.3091, 0.7092]], "relaxed_in": "r²SCAN", "starting_structure": "a calculated one from the Alexandria database"}, "values": {"electronic_permittivity": 2.37, "refractive_index": 1.54, "principal_refractive_indices": [1.529, 1.536, 1.552], "birefringence": 0.024, "reflectance_below_the_gap": 0.045, "electronic_polarisability_Å3_per_formula_unit": 14.4, "electronic_permittivity_tensor": [[2.34, 0, 0.01], [0, 2.41, 0], [0.01, 0, 2.35]], "born_charges_e": [{"site": "Ag", "mean": 1.33, "tensor": [[1.06, 0, -0.17], [0, 1.56, 0], [-0.22, 0, 1.38]]}, {"site": "Ba", "mean": 2.66, "tensor": [[3.02, 0, 0.04], [0, 2.65, 0], [0.06, 0, 2.31]]}, {"site": "Sn", "mean": 3.85, "tensor": [[3.77, 0, 0.1], [0, 3.98, 0], [0.26, 0, 3.81]]}, {"site": "F1", "mean": -1.27, "tensor": [[-1.34, 0, 0.03], [0, -1.25, 0], [0.05, 0, -1.22]]}, {"site": "F2", "mean": -1.08, "tensor": [[-1.13, 0, -0.37], [0, -0.98, 0], [-0.31, 0, -1.12]]}, {"site": "F3", "mean": -1.12, "tensor": [[-0.99, -0.12, 0.22], [-0.09, -1.32, 0.2], [0.15, 0.24, -1.05]]}]}, "ground_state": {"method": "r²SCAN", "program": "dft", "energy_above_hull_meV_per_atom": 73, "magnetic_order": "none"}, "run_times": {"this_property": ["HSE06 single point (12 atoms, 24 k-points): 16 s on 16 vCPUs (Intel Xeon).", "HSE06 DFPT permittivity and Born charges with their ground state (12 atoms, 24 k-points, further k-points of its own for the field's response): 89 s on 16 vCPUs (Intel Xeon).", "Together these used 28 vCPU-minutes."]}}